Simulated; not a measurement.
{"formula": "Ca2MnO4", "space_group": "I4_1/acd", "property": "a calculation that gave no result", "of": {"calculation": "a search for hops in a learned potential", "settings": {"ion": "Ca", "by": "interstitial"}}, "method": {"name": "a search for hops in a learned potential, for the crystal as relaxed in r²SCAN+U (U = 1.7 eV on Mn)", "program": "UPET 0.3.1, and the DFT code"}, "notes": ["The remaining notes are on the crystal's structure and ground state.", "In our tests on oxides, the gap in r²SCAN with a U missed measured ones by 0.5 eV on average, and was about as often too wide as too narrow.", "r²SCAN+U can choose the wrong magnetic order, or give one to a crystal that really has none."], "structure": {"origin_choice": 2, "cell": {"a": 5.169, "c": 24.134}, "sites": [["Ca", "16d", 0, 0.25, 0.0507], ["Mn", "8a", 0, 0.25, 0.375], ["O", "16d", 0, 0.25, 0.2945], ["O", "16f", 0.2053, 0.4553, 0.125]], "relaxed_in": "r²SCAN+U (U = 1.7 eV on Mn)", "starting_structure": "a calculated one from the Materials Project"}, "ground_state": {"method": "r²SCAN+U", "program": "dft", "energy_above_hull_meV_per_atom": 0, "magnetic_order": "antiferromagnetic"}, "notes_on_the_results": {"notes": ["No barrier is given for interstitial Ca in all three directions, since the search in the learned potential failed to reach the saddle of a hop that may decide the barrier. So DFT had no sound path to calculate. The search ran in the learned potential PET-OMat, in a supercell of 112 atoms that repeats every 10.3 Å, with the crystal's lattice held. The interstitial and its saddles were then relaxed again in a cell of 224 atoms (11.6 Å), whose energies are given. The potential has no notion of charge. The interstitial is at (0.25, 0.00, 0.00), with 6 O at 2.25 to 2.57 Å and 4 Ca at 2.71 to 2.74 Å. Energies are counted from the interstitial's lowest form. The lowest hops are one in which 2 atoms move together, by 2.19 and 2.19 Å, with its saddle at 0.33 eV; one in which 2 atoms move together, by 2.20 and 2.20 Å, at 0.94 eV; one of 2.57 Å along a, at 1.99 eV; one in which 2 atoms move together, by 4.27 and 2.20 Å, at 2.00 eV; one of 2.58 Å along a, at 2.07 eV. Of 31 candidate hops, 16 were followed to a saddle. The search dropped 7 of the 31 beforehand, for lying over about 5 eV halfway or for sliding to another resting place. As the potential relaxes them, without DFT, the hops that it followed to a saddle cross the crystal in all three directions at 5.33 eV, which is at best an upper limit. That figure doesn't count as a value. Halfway along, and roughly relaxed by the potential in the smaller cell, one hop whose saddle wasn't reached lies at 4.67 eV. The search broke down there, so that is no result. Its band had its highest image at 5.99 eV when given up, which is no result either. Every barrier, place, length and energy here, but the perfect crystal's, comes from structures that the learned potential relaxed and DFT didn't. Fixed settings of the search for hops, unless a run says otherwise: BFGS relaxes the defect's forms to 0.015 eV/Å or for 150 steps, whichever comes first. Each hop is first relaxed halfway along, in up to 5 of the roomiest ways past the atoms in between. Only hops that may bear on a barrier, and a few more, get a band, by one of those ways. Another way gets one only if its middle lies below that band's top, so a lower way can be missed. A band starts with 5 to 9 images between its ends, and has springs of 1 eV/Å² and the improved tangent. FIRE moves it to 0.3 eV/Å or for 25 steps, and then, with its top image climbing and looser limits for the others, to 0.04 eV/Å or for 80 steps. A band that passes a resting place is split there. A top image that hasn't settled is then moved on its own, by BFGS. A hop is given up if its ends relax to other places, if over 0.12 eV/Å is left on its top image, or if an atom jumps over 2.2 Å between images. In a larger cell BFGS relaxes each form and saddle to 0.01 eV/Å or for 110 steps, with a saddle kept from moving along its unstable mode, or along its band if none is found. It counts as lost there if its fastest atom's distance to one of its 4 nearest neighbours changes by over 0.3 Å. Any band still running 120 minutes into the search is stopped, and so is any relaxation at 180 minutes. Fixed settings of the denser bands in PET-OMat: up to 12 hops that still have no saddle, and may decide the easiest path or the barrier that was asked for, get such bands from two starts, and keep the lower. Those have 7 to 35 images between their ends, whatever number the run has set, and springs of 5 eV/Å². FIRE moves them whole for up to 250 steps, and only then do their top images climb, by BFGS. They are given up 220 minutes into the search, and in this potential the search's other two limits on time are 180 minutes longer than usual. In the supercell the potential has 0.47 eV for the saddle that limits its own easiest path, and on the same structures, with no atom moved, a second potential, MACE-MPA-0, has 0.50 eV."]}, "run_times": {"this_calculation": ["The learned potential PET-OMat, relaxations and nudged elastic bands for an interstitial's hops, then single points of the smaller cell in MACE-MPA-0 (113 atoms, at least 16 paths, minima and saddles relaxed again with 225 atoms): 5.0 h on 16 vCPUs (AMD EPYC)."]}}